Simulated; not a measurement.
{"formula": "MgCuAgZn", "space_group": "F-43m", "property": "plasma frequency and Fermi velocity", "method": {"name": "r²SCAN", "program": "The DFT code and BoltzTraP2 26.3.1", "known_error": "In our tests on 28 metals, its plasma frequencies missed the measured ones by 13% in the median and were mostly too high, most of all in the magnets Fe and FeSn, at 1.7 and 2.6 times the measured."}, "notes": ["BoltzTraP2 interpolated the bands from 120 irreducible k-points. The sums over the Fermi surface are at 300 K, without spin–orbit coupling. The plasma frequency is Drude's, unscreened. All electrons are taken to have one mean free path λ, which isn't calculated. Correlations that make electrons heavier are left out."], "structure": {"cell": {"a": 6.23}, "sites": [["Mg", "4a", 0, 0, 0], ["Cu", "4c", 0.25, 0.25, 0.25], ["Ag", "4d", 0.75, 0.75, 0.75], ["Zn", "4b", 0.5, 0.5, 0.5]], "relaxed_in": "r²SCAN", "starting_structure": "a calculated one from the Open Quantum Materials Database"}, "values": {"plasma_frequency_eV": 8.92, "rms_fermi_velocity_1e5_m_per_s": 13.4, "resistivity_times_mean_free_path_1e-16_ohm_m2": 8.37}, "ground_state": {"method": "r²SCAN", "program": "dft", "energy_above_hull_meV_per_atom": 84, "magnetic_order": "none"}, "notes_on_the_results": {"notes": ["On their own k-mesh, these sums have 0.26 states per eV and atom at the Fermi level."]}, "run_times": {"this_property": ["r²SCAN single point with band energies, 3 runs (4 atoms, 9×9×9 k-mesh): from 8 s (bands at 56 k-points) to 14 s (bands at 320 k-points) on 4 vCPUs (AMD EPYC), summing to 31 s.", "BoltzTraP2, band interpolation and Boltzmann transport, 2 runs (4 atoms, 3 bands): 6 s (56 irreducible k-points) and 8 s (120 irreducible k-points) on 4 vCPUs (AMD EPYC).", "Together these used 3.0 vCPU-minutes."]}}